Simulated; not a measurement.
{"formula": "FePt2", "space_group": "C2/m", "property": "plasma frequency and Fermi velocity", "method": {"name": "r²SCAN", "program": "The DFT code and BoltzTraP2 26.3.1", "known_error": "In our tests on 28 metals, its plasma frequencies missed the measured ones by 13% in the median and were mostly too high, most of all in the magnets Fe and FeSn, at 1.7 and 2.6 times the measured."}, "notes": ["BoltzTraP2 interpolated the bands from 4730 irreducible k-points. The sums over the Fermi surface are at 300 K, without spin–orbit coupling. The plasma frequency is Drude's, unscreened. All electrons are taken to have one mean free path λ, which isn't calculated. Correlations that make electrons heavier are left out.", "These are the figures of the magnetic order that is given, and can change much with that order.", "The remaining notes are on the crystal's structure and ground state.", "r²SCAN puts the magnetic metals Cr, Fe and Co too low in energy beside many of their compounds, so one that has been made can seem unstable, most of all where that element is among its competing phases.", "r²SCAN can give a metal moments that are too large, or that the real one lacks, and can choose the wrong order."], "caution": "The crystal's structure or ground state is in some doubt; see the notes after the results.", "structure": {"cell": {"a": 9.098, "b": 2.738, "c": 7.78, "beta": 116.09}, "sites": [["Fe", "4i", 0.1664, 0, 0.0961], ["Pt", "4i", 0.1698, 0, 0.5875], ["Pt", "4i", 0.4825, 0, 0.2208]], "relaxed_in": "r²SCAN", "starting_structure": "a calculated one from the Alexandria database"}, "values": {"plasma_frequency_eV": 5.77, "rms_fermi_velocity_1e5_m_per_s": 5.15, "resistivity_times_mean_free_path_1e-16_ohm_m2": 9.18, "lowest_plasma_frequency_eV": 4.85, "highest_plasma_frequency_eV": 7.09, "resistivity_times_mean_free_path_along_best_axis_1e-16_ohm_m2": 5.78, "resistivity_times_mean_free_path_along_worst_axis_1e-16_ohm_m2": 16.6, "spin_polarisation_of_current_percent": 38}, "ground_state": {"method": "r²SCAN", "program": "dft", "energy_above_hull_meV_per_atom": 67, "magnetic_order": "ferromagnetic", "kind_of_order_is_decided_in_this_method": false}, "notes_on_the_results": {"notes": ["The plasma frequency is 7.09 eV along b, 5.11 at 2° from a and 4.85 at 2° from the normal to the ab plane, with a root mean square of 5.77.", "The resistivity times λ is 5.78 × 10⁻¹⁶ Ω m² along b, 10.7 at 8° from a and 16.6 at 8° from the normal to the ab plane, with a harmonic mean of 9.18.", "The mean plasma frequency is 4.79 eV for the majority spin and 3.22 eV for the minority spin, which add in squares. In these sums the two spins have 0.21 and 0.49 states per eV and atom, with root-mean-square velocities of 7.88 and 3.42 × 10⁵ m/s. With one relaxation time, the current's spin polarisation is 38%, in favour of the majority spin.", "The remaining notes are on the crystal's structure and ground state.", "Another structure of this formula, one from Alexandria in space group I4/mmm, lies 63 meV per atom below the crystal.", "The magnetic order is undecided, since the lowest states are too close to rank with confidence."]}, "run_times": {"this_property": ["r²SCAN single point with band energies, 18 runs (6 atoms, 1,152 k-points, spin-polarised): from 11 s (bands at 216 k-points) to 34 s (bands at 525 k-points) on 16 vCPUs, summing to 6.8 min.", "BoltzTraP2, band interpolation and Boltzmann transport, 3 runs (6 atoms, 15 bands): from 55 s (216 irreducible k-points) to 66 s (1,598 irreducible k-points) on 4 vCPUs (AMD EPYC), summing to 3.0 min.", "BoltzTraP2, band interpolation and Boltzmann transport (6 atoms, 15 bands, 4,730 irreducible k-points): 78 s on 32 vCPUs (Intel Xeon).", "Together these used 2.7 vCPU-hours."]}}